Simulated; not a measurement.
{"formula": "SrRuPdSn2", "space_group": "P4/nmm", "property": "plasma frequency and Fermi velocity", "method": {"name": "r²SCAN", "program": "The DFT code and BoltzTraP2 26.3.1", "known_error": "In our tests on 28 metals, its plasma frequencies missed the measured ones by 13% in the median and were mostly too high, most of all in the magnets Fe and FeSn, at 1.7 and 2.6 times the measured."}, "notes": ["BoltzTraP2 interpolated the bands from 228 irreducible k-points. The sums over the Fermi surface are at 300 K, without spin–orbit coupling. The plasma frequency is Drude's, unscreened. All electrons are taken to have one mean free path λ, which isn't calculated. Correlations that make electrons heavier are left out."], "values": {"plasma_frequency_eV": 4.02, "rms_fermi_velocity_1e5_m_per_s": 5.24, "resistivity_times_mean_free_path_1e-16_ohm_m2": 17.3, "lowest_plasma_frequency_eV": 2.9, "highest_plasma_frequency_eV": 4.48, "resistivity_times_mean_free_path_along_best_axis_1e-16_ohm_m2": 14.2, "resistivity_times_mean_free_path_along_worst_axis_1e-16_ohm_m2": 30.4}, "structure": {"origin_choice": 2, "cell": {"a": 4.611, "c": 10.754}, "sites": [["Sr", "2c", 0.25, 0.25, 0.233], ["Ru", "2a", 0.75, 0.25, 0], ["Pd", "2c", 0.25, 0.25, 0.6313], ["Sn", "2b", 0.75, 0.25, 0.5], ["Sn", "2c", 0.25, 0.25, 0.8849]], "relaxed_in": "r²SCAN", "starting_structure": "a calculated one from the Open Quantum Materials Database"}, "ground_state": {"method": "r²SCAN", "program": "dft", "energy_above_hull_meV_per_atom": 71, "magnetic_order": "none"}, "notes_on_the_results": {"notes": ["The plasma frequency is 4.48 eV in the ab plane and 2.90 along c, with a root mean square of 4.02. On their own k-mesh, these sums have 0.52 states per eV and atom at the Fermi level.", "The resistivity times λ is 14.2 × 10⁻¹⁶ Ω m² in the ab plane and 30.4 along c, with a harmonic mean of 17.3."]}, "run_times": {"this_property": ["r²SCAN single point with band energies (10 atoms, 196 k-points, bands at 40 k-points): 35 s on 4 vCPUs (Intel Xeon).", "r²SCAN single point with band energies, 4 runs (10 atoms, 196 k-points): from 7 s (bands at 98 k-points) to 16 s (bands at 320 k-points) on 16 vCPUs, summing to 51 s.", "BoltzTraP2, band interpolation and Boltzmann transport, 3 runs (10 atoms, 9 bands): from 5 s (98 irreducible k-points) to 6 s (40 irreducible k-points) on 4 vCPUs (AMD EPYC), summing to 16 s.", "Together these used 17 vCPU-minutes."]}}